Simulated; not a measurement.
{"material": "amorphous Pr₀.₇La₀.₃O₀.₉₁N₀.₃₉ on GaN", "family": "amorphous insulators on GaN and silicon carbide", "design": {"channel": "GaN", "host": "Pr", "guest": "La", "share": 0.3, "nitrogen": 0.3}, "what": "one periodic stack of amorphous Pr₀.₇La₀.₃O₀.₉₁N₀.₃₉ and GaN(0001), with two interfaces", "formula": "Ga120La13Pr30H18N139O45", "method": "Quenched from the melt with the learned potential PET-MAD, and partly relaxed in r²SCAN (our DFT code) with the channel's inner planes held. The barriers use this stack's line-up, HSE06 edges for the channel, and dielectric-dependent PBE0 edges for the vibrating glass. The channel is two mirrored halves, whose backs are capped with hydrogen and face each other across a gap.", "check_against_measurements": {"summary": "Barriers for holes were compared with 18 photoemission values from three groups, mostly of simple oxides on GaN. A change of insulator within one group's values was 0.63 eV off, against 1.03 eV for predicting no change, but among the metal oxides alone it was hardly better than predicting no change. Barriers for electrons failed the same check (1.6 eV off, no better than no change), and oxynitrides, the interface's own dipole and the other properties are unchecked.", "properties": {"barrier for holes": {"bar": "missed, with an error in a change of 0.63 eV, where 0.5 was allowed and predicting no change gives 1.03", "least_change_taken_as_resolved": "0.65 eV"}}, "failed": {"barrier for electrons": "an error in a change of 1.63 eV, against a bar of 0.50 and 1.60 for predicting no change"}}, "known_limit": "Against 12 measured cases on GaN and SiC, ten of this method's conduction edges were within about 0.8 eV, as often high as low. MgO's was about 3 eV too low, and that of an oxide of Al and Ti 1.5 eV too high. So a change in the barrier for electrons between insulators was no better than predicting none. Where our DFT code holds a lanthanide's 4f shell in the core, it uses pslibrary's PAW files with an added f projector. That projector was set by agreement with VASP, so a repeat in VASP isn't wholly independent.", "caveats": ["The learned potential treated Pr as La. DFT has Pr with its 4f shell in the core, so the edges leave out any 4f levels.", "By our own rule, a cell is partly crystallised if its cations' strongest Bragg peak is over half a perfect crystal's. Glassy ones have 0.15 to 0.4 of it, and some lie between.", "The hybrid's gaps of these glasses can miss those of real films by about 2 eV either way. Silica's is 9.9 eV against a measured 8.9 (Afanas'ev and Stesmans, 2000), and MgO's barriers on GaN are 2.3 eV for holes and 0.1 for electrons, against a measured 1.2 and 2.8 (Supardan and colleagues, 2019)."], "quench_ps": 13.8, "partly_crystallised": false, "strongest_bragg_peak_of_the_cations": 0.23, "barriers_ev": {"electrons": 0.106, "holes": -0.43}, "r2scan_gap_at_one_k_point_ev": 1.303, "largest_force_left_ev_angstrom": 0.476, "structure_from_learned_potential": {"lattice_angstrom": [[9.567, 5.524, 0.0], [-9.567, 5.524, 0.0], [0.0, 0.0, 50.145]], "sites_fractional": [["Ga", 0.9975, 0.4963, 0.5518], ["Ga", 0.158, 0.8148, 0.562], ["Ga", 0.9986, 0.0021, 0.5625], ["Ga", 0.1644, 0.3318, 0.5626], ["Ga", 0.3407, 0.6674, 0.5607], ["Ga", 0.3467, 0.1619, 0.562], ["Ga", 0.5018, 0.5002, 0.5627], ["Ga", 0.6721, 0.8574, 0.56], ["Ga", 0.5201, 0.0001, 0.5593], ["Ga", 0.6747, 0.336, 0.56], ["Ga", 0.8331, 0.6714, 0.5517], ["Ga", 0.8151, 0.1503, 0.5583], ["N", 0.1699, 0.659, 0.5459], ["N", 0.3357, 0.9866, 0.5494], ["N", 0.1737, 0.1653, 0.5495], ["N", 0.3345, 0.4971, 0.5484], ["N", 0.4978, 0.8268, 0.5449], ["N", 0.5067, 0.3372, 0.548], ["N", 0.6662, 0.6759, 0.549], ["N", 0.8428, 0.0027, 0.5445], ["N", 0.6657, 0.1729, 0.5443], ["N", 0.8347, 0.5048, 0.5449], ["N", 0.0043, 0.8367, 0.5472], ["N", 0.9904, 0.3237, 0.5475], ["Ga", 0.1699, 0.6684, 0.5069], ["Ga", 0.3343, 0.9986, 0.5091], ["Ga", 0.1679, 0.1664, 0.5095], ["Ga", 0.3333, 0.4995, 0.5089], ["Ga", 0.4993, 0.8325, 0.507], ["Ga", 0.5001, 0.3335, 0.5087], ["Ga", 0.663, 0.6678, 0.5078], ["Ga", 0.8349, 0.9998, 0.5068], ["Ga", 0.6662, 0.1673, 0.5066], ["Ga", 0.8316, 0.4985, 0.5056], ["Ga", 0.0034, 0.8372, 0.5074], ["Ga", 0.9994, 0.3294, 0.5074], ["N", 0.0, 0.5, 0.495], ["N", 0.1667, 0.8333, 0.495], ["N", 0.0, 0.0, 0.495], ["N", 0.1667, 0.3333, 0.495], ["N", 0.3333, 0.6667, 0.495], ["N", 0.3333, 0.1667, 0.495], ["N", 0.5, 0.5, 0.495], ["N", 0.6667, 0.8333, 0.495], ["N", 0.5, 0.0, 0.495], ["N", 0.6667, 0.3333, 0.495], ["N", 0.8333, 0.6667, 0.495], ["N", 0.8333, 0.1667, 0.495], ["Ga", 0.0, 0.5, 0.4559], ["Ga", 0.1667, 0.8333, 0.4559], ["Ga", 0.0, 0.0, 0.4559], ["Ga", 0.1667, 0.3333, 0.4559], ["Ga", 0.3333, 0.6667, 0.4559], ["Ga", 0.3333, 0.1667, 0.4559], ["Ga", 0.5, 0.5, 0.4559], ["Ga", 0.6667, 0.8333, 0.4559], ["Ga", 0.5, 0.0, 0.4559], ["Ga", 0.6667, 0.3333, 0.4559], ["Ga", 0.8333, 0.6667, 0.4559], ["Ga", 0.8333, 0.1667, 0.4559], ["N", 0.1667, 0.6667, 0.4432], ["N", 0.3333, 1.0, 0.4432], ["N", 0.1667, 0.1667, 0.4432], ["N", 0.3333, 0.5, 0.4432], ["N", 0.5, 0.8333, 0.4432], ["N", 0.5, 0.3333, 0.4432], ["N", 0.6667, 0.6667, 0.4432], ["N", 0.8333, 1.0, 0.4432], ["N", 0.6667, 0.1667, 0.4432], ["N", 0.8333, 0.5, 0.4432], ["N", 0.0, 0.8333, 0.4432], ["N", 1.0, 0.3333, 0.4432], ["Ga", 0.1667, 0.6667, 0.4042], ["Ga", 0.3333, 1.0, 0.4042], ["Ga", 0.1667, 0.1667, 0.4042], ["Ga", 0.3333, 0.5, 0.4042], ["Ga", 0.5, 0.8333, 0.4042], ["Ga", 0.5, 0.3333, 0.4042], ["Ga", 0.6667, 0.6667, 0.4042], ["Ga", 0.8333, 1.0, 0.4042], ["Ga", 0.6667, 0.1667, 0.4042], ["Ga", 0.8333, 0.5, 0.4042], ["Ga", 0.0, 0.8333, 0.4042], ["Ga", 1.0, 0.3333, 0.4042], ["N", 0.0, 0.5, 0.3914], ["N", 0.1667, 0.8333, 0.3914], ["N", 0.0, 0.0, 0.3914], ["N", 0.1667, 0.3333, 0.3914], ["N", 0.3333, 0.6667, 0.3914], ["N", 0.3333, 0.1667, 0.3914], ["N", 0.5, 0.5, 0.3914], ["N", 0.6667, 0.8333, 0.3914], ["N", 0.5, 0.0, 0.3914], ["N", 0.6667, 0.3333, 0.3914], ["N", 0.8333, 0.6667, 0.3914], ["N", 0.8333, 0.1667, 0.3914], ["Ga", 0.0, 0.5, 0.3524], ["Ga", 0.1667, 0.8333, 0.3524], ["Ga", 0.0, 0.0, 0.3524], ["Ga", 0.1667, 0.3333, 0.3524], ["Ga", 0.3333, 0.6667, 0.3524], ["Ga", 0.3333, 0.1667, 0.3524], ["Ga", 0.5, 0.5, 0.3524], ["Ga", 0.6667, 0.8333, 0.3524], ["Ga", 0.5, 0.0, 0.3524], ["Ga", 0.6667, 0.3333, 0.3524], ["Ga", 0.8333, 0.6667, 0.3524], ["Ga", 0.8333, 0.1667, 0.3524], ["N", 0.1667, 0.6667, 0.3396], ["N", 0.3333, 1.0, 0.3396], ["N", 0.1667, 0.1667, 0.3396], ["N", 0.3333, 0.5, 0.3396], ["N", 0.5, 0.8333, 0.3396], ["N", 0.5, 0.3333, 0.3396], ["N", 0.6667, 0.6667, 0.3396], ["N", 0.8333, 1.0, 0.3396], ["N", 0.6667, 0.1667, 0.3396], ["N", 0.8333, 0.5, 0.3396], ["N", 0.0, 0.8333, 0.3396], ["N", 1.0, 0.3333, 0.3396], ["H", 0.3333, 1.0, 0.3193], ["H", 0.1667, 0.1667, 0.3193], ["H", 0.3333, 0.5, 0.3193], ["H", 0.5, 0.8333, 0.3193], ["H", 0.6667, 0.6667, 0.3193], ["H", 0.6667, 0.1667, 0.3193], ["H", 0.8333, 0.5, 0.3193], ["H", 0.0, 0.8333, 0.3193], ["H", 1.0, 0.3333, 0.3193], ["Ga", 0.0009, 0.4906, 0.9973], ["Ga", 0.187, 0.8479, 0.9985], ["Ga", 0.0014, 0.0028, 0.9981], ["Ga", 0.1873, 0.3344, 1.0], ["Ga", 0.3346, 0.6728, 0.0063], ["Ga", 0.3357, 0.1885, 0.0034], ["Ga", 0.4886, 0.4829, 0.0009], ["Ga", 0.6645, 0.8202, 0.9962], ["Ga", 0.4763, 0.9928, 0.0004], ["Ga", 0.6643, 0.3285, 0.001], ["Ga", 0.8425, 0.6599, 0.9977], ["Ga", 0.8209, 0.1508, 0.9981], ["N", 0.1627, 0.6658, 0.0116], ["N", 0.3306, 0.0164, 0.0152], ["N", 0.1594, 0.1623, 0.0149], ["N", 0.3358, 0.5082, 0.0148], ["N", 0.5043, 0.8372, 0.0125], ["N", 0.5071, 0.3357, 0.0162], ["N", 0.6667, 0.6549, 0.0104], ["N", 0.828, 0.9884, 0.0114], ["N", 0.6578, 0.1563, 0.0117], ["N", 0.8387, 0.4937, 0.012], ["N", 0.0071, 0.8344, 0.0099], ["N", 0.0033, 0.3236, 0.0094], ["Ga", 0.1638, 0.6662, 0.052], ["Ga", 0.333, 0.0019, 0.0531], ["Ga", 0.1649, 0.1651, 0.0529], ["Ga", 0.3336, 0.4999, 0.0534], ["Ga", 0.5034, 0.8357, 0.0521], ["Ga", 0.5012, 0.3335, 0.0538], ["Ga", 0.6672, 0.6653, 0.0505], ["Ga", 0.8329, 0.9983, 0.0507], ["Ga", 0.6657, 0.1653, 0.0513], ["Ga", 0.8342, 0.4997, 0.0512], ["Ga", 0.0012, 0.8342, 0.0504], ["Ga", 0.0003, 0.3315, 0.0504], ["N", 0.0, 0.5, 0.0646], ["N", 0.1667, 0.8333, 0.0646], ["N", 0.0, 0.0, 0.0646], ["N", 0.1667, 0.3333, 0.0646], ["N", 0.3333, 0.6667, 0.0646], ["N", 0.3333, 0.1667, 0.0646], ["N", 0.5, 0.5, 0.0646], ["N", 0.6667, 0.8333, 0.0646], ["N", 0.5, 0.0, 0.0646], ["N", 0.6667, 0.3333, 0.0646], ["N", 0.8333, 0.6667, 0.0646], ["N", 0.8333, 0.1667, 0.0646], ["Ga", 0.0, 0.5, 0.1036], ["Ga", 0.1667, 0.8333, 0.1036], ["Ga", 0.0, 0.0, 0.1036], ["Ga", 0.1667, 0.3333, 0.1036], ["Ga", 0.3333, 0.6667, 0.1036], ["Ga", 0.3333, 0.1667, 0.1036], ["Ga", 0.5, 0.5, 0.1036], ["Ga", 0.6667, 0.8333, 0.1036], ["Ga", 0.5, 0.0, 0.1036], ["Ga", 0.6667, 0.3333, 0.1036], ["Ga", 0.8333, 0.6667, 0.1036], ["Ga", 0.8333, 0.1667, 0.1036], ["N", 0.1667, 0.6667, 0.1164], ["N", 0.3333, 1.0, 0.1164], ["N", 0.1667, 0.1667, 0.1164], ["N", 0.3333, 0.5, 0.1164], ["N", 0.5, 0.8333, 0.1164], ["N", 0.5, 0.3333, 0.1164], ["N", 0.6667, 0.6667, 0.1164], ["N", 0.8333, 1.0, 0.1164], ["N", 0.6667, 0.1667, 0.1164], ["N", 0.8333, 0.5, 0.1164], ["N", 0.0, 0.8333, 0.1164], ["N", 1.0, 0.3333, 0.1164], ["Ga", 0.1667, 0.6667, 0.1554], ["Ga", 0.3333, 1.0, 0.1554], ["Ga", 0.1667, 0.1667, 0.1554], ["Ga", 0.3333, 0.5, 0.1554], ["Ga", 0.5, 0.8333, 0.1554], ["Ga", 0.5, 0.3333, 0.1554], ["Ga", 0.6667, 0.6667, 0.1554], ["Ga", 0.8333, 1.0, 0.1554], ["Ga", 0.6667, 0.1667, 0.1554], ["Ga", 0.8333, 0.5, 0.1554], ["Ga", 0.0, 0.8333, 0.1554], ["Ga", 1.0, 0.3333, 0.1554], ["N", 0.0, 0.5, 0.1681], ["N", 0.1667, 0.8333, 0.1681], ["N", 0.0, 0.0, 0.1681], ["N", 0.1667, 0.3333, 0.1681], ["N", 0.3333, 0.6667, 0.1681], ["N", 0.3333, 0.1667, 0.1681], ["N", 0.5, 0.5, 0.1681], ["N", 0.6667, 0.8333, 0.1681], ["N", 0.5, 0.0, 0.1681], ["N", 0.6667, 0.3333, 0.1681], ["N", 0.8333, 0.6667, 0.1681], ["N", 0.8333, 0.1667, 0.1681], ["Ga", 0.0, 0.5, 0.2072], ["Ga", 0.1667, 0.8333, 0.2072], ["Ga", 0.0, 0.0, 0.2072], ["Ga", 0.1667, 0.3333, 0.2072], ["Ga", 0.3333, 0.6667, 0.2072], ["Ga", 0.3333, 0.1667, 0.2072], ["Ga", 0.5, 0.5, 0.2072], ["Ga", 0.6667, 0.8333, 0.2072], ["Ga", 0.5, 0.0, 0.2072], ["Ga", 0.6667, 0.3333, 0.2072], ["Ga", 0.8333, 0.6667, 0.2072], ["Ga", 0.8333, 0.1667, 0.2072], ["N", 0.1667, 0.6667, 0.2199], ["N", 0.3333, 1.0, 0.2199], ["N", 0.1667, 0.1667, 0.2199], ["N", 0.3333, 0.5, 0.2199], ["N", 0.5, 0.8333, 0.2199], ["N", 0.5, 0.3333, 0.2199], ["N", 0.6667, 0.6667, 0.2199], ["N", 0.8333, 1.0, 0.2199], ["N", 0.6667, 0.1667, 0.2199], ["N", 0.8333, 0.5, 0.2199], ["N", 0.0, 0.8333, 0.2199], ["N", 1.0, 0.3333, 0.2199], ["H", 0.3333, 1.0, 0.2403], ["H", 0.1667, 0.1667, 0.2403], ["H", 0.3333, 0.5, 0.2403], ["H", 0.5, 0.8333, 0.2403], ["H", 0.6667, 0.6667, 0.2403], ["H", 0.6667, 0.1667, 0.2403], ["H", 0.8333, 0.5, 0.2403], ["H", 0.0, 0.8333, 0.2403], ["H", 1.0, 0.3333, 0.2403], ["O", 0.885, 0.9413, 0.732], ["Pr", 0.1565, 0.4812, 0.7548], ["Pr", 0.3314, 0.9222, 0.6164], ["O", 0.0175, 0.4794, 0.9599], ["Pr", 0.5964, 0.5907, 0.7599], ["O", 0.5791, 0.629, 0.8063], ["Pr", 0.6355, 0.0161, 0.8151], ["O", 0.4068, 0.4363, 0.7252], ["O", 0.0075, 0.8013, 0.6915], ["O", 0.189, 0.2496, 0.9146], ["O", 0.0228, 0.0395, 0.9611], ["Pr", 0.8123, 0.8406, 0.6829], ["O", 0.0812, 0.4976, 0.8235], ["N", 0.9961, 0.348, 0.6495], ["Pr", 0.164, 0.7021, 0.9385], ["Pr", 0.9742, 0.9295, 0.7772], ["O", 0.3624, 0.5935, 0.658], ["Pr", 0.471, 0.5623, 0.9386], ["Pr", 0.2681, 0.123, 0.9388], ["Pr", 0.1285, 0.5239, 0.6159], ["N", 0.3816, 0.1543, 0.5992], ["O", 0.2326, 0.0121, 0.7762], ["La", 0.1938, 0.3615, 0.6692], ["O", 0.9205, 0.3756, 0.7745], ["O", 0.0603, 0.1033, 0.6785], ["O", 0.0837, 0.1988, 0.7598], ["La", 0.5753, 0.3495, 0.6228], ["N", 0.6693, 0.0042, 0.5854], ["N", 0.6364, 0.7852, 0.9586], ["La", 0.4014, 0.6517, 0.7063], ["N", 0.1317, 0.336, 0.5993], ["La", 0.3501, 0.8788, 0.762], ["Pr", 0.6763, 0.9325, 0.7447], ["La", 0.7123, 0.2842, 0.7523], ["O", 0.3698, 0.9417, 0.6606], ["O", 0.7939, 0.1308, 0.9612], ["Pr", 0.8797, 0.3803, 0.6847], ["N", 0.6969, 0.937, 0.6541], ["Pr", 0.5449, 0.7029, 0.6279], ["Pr", 0.0411, 0.2731, 0.8062], ["O", 0.5529, 0.3603, 0.7738], ["Pr", 0.5025, 0.1275, 0.8775], ["O", 0.6694, 0.5857, 0.9219], ["O", 0.7182, 0.1905, 0.8517], ["La", 0.8475, 0.1082, 0.6226], ["O", 0.3741, 0.5426, 0.8584], ["O", 0.4722, 0.2115, 0.9145], ["Pr", 0.9491, 0.5973, 0.8021], ["La", 0.9902, 0.1708, 0.7178], ["La", 0.4189, 0.762, 0.8781], ["O", 0.4014, 0.6742, 0.7582], ["N", 0.3704, 0.6982, 0.9231], ["Pr", 0.9382, 0.3937, 0.8647], ["N", 0.3738, 0.1977, 0.8472], ["N", 0.1103, 0.743, 0.5976], ["O", 0.6337, 0.3309, 0.9656], ["Pr", 0.0091, 0.2636, 0.9418], ["O", 0.3649, 0.2827, 0.6571], ["O", 0.7563, 0.4557, 0.7168], ["Pr", 0.2161, 0.0072, 0.6813], ["O", 0.5893, 0.9747, 0.8988], ["O", 0.731, 0.6732, 0.6475], ["N", 0.1191, 0.4424, 0.7091], ["O", 0.2985, 0.8906, 0.8691], ["Pr", 0.1971, 0.1714, 0.6171], ["O", 0.7585, 0.5285, 0.8322], ["Pr", 0.2436, 0.3011, 0.8694], ["O", 0.6516, 0.2796, 0.6654], ["N", 0.7735, 0.1625, 0.716], ["O", 0.4754, 0.8803, 0.7176], ["Pr", 0.5261, 0.365, 0.6943], ["La", 0.5149, 0.3911, 0.8194], ["Pr", 0.5554, 0.9381, 0.944], ["O", 0.8819, 0.6587, 0.961], ["O", 0.6306, 0.7204, 0.715], ["La", 0.8538, 0.819, 0.9358], ["O", 0.6418, 0.8707, 0.8488], ["La", 0.9464, 0.7884, 0.6193], ["O", 0.3986, 0.1609, 0.7155], ["Pr", 0.259, 0.971, 0.8237], ["O", 0.5319, 0.5161, 0.5993], ["N", 0.338, 0.3413, 0.974], ["Pr", 0.0546, 0.8051, 0.8793], ["Pr", 0.5834, 0.0365, 0.681], ["O", 0.7368, 0.3579, 0.5947], ["O", 0.7955, 0.967, 0.7919], ["N", 0.2859, 0.3853, 0.7972], ["Pr", 0.8171, 0.0488, 0.8781], ["O", 0.8732, 0.8624, 0.8846], ["N", 0.0075, 0.8262, 0.8227], ["Pr", 0.3151, 0.2396, 0.7578], ["O", 0.1221, 0.6748, 0.7584], ["O", 0.9992, 0.5931, 0.8971], ["La", 0.7622, 0.445, 0.9334], ["O", 0.3593, 0.6947, 0.5981], ["Pr", 0.7674, 0.7518, 0.8364], ["La", 0.9523, 0.6686, 0.7297], ["O", 0.1178, 0.8867, 0.9218], ["N", 0.3354, 0.8945, 0.9687], ["O", 0.1517, 0.9547, 0.6369], ["N", 0.8446, 0.6849, 0.7675], ["O", 0.894, 0.2635, 0.9046], ["N", 0.9613, 0.9872, 0.6], ["Pr", 0.3579, 0.6145, 0.8138], ["N", 0.0168, 0.2271, 0.8525], ["O", 0.597, 0.0602, 0.7693], ["N", 0.3923, 0.8643, 0.8079]]}, "structure_after_r2scan": {"lattice_angstrom": [[9.567, 5.524, 0.0], [-9.567, 5.524, 0.0], [0.0, 0.0, 50.145]], "sites_fractional": [["Ga", 0.9998, 0.5021, 0.5552], ["Ga", 0.1562, 0.8137, 0.5624], ["Ga", 0.9952, 0.0051, 0.5629], ["Ga", 0.1649, 0.3365, 0.5627], ["Ga", 0.3403, 0.6717, 0.561], ["Ga", 0.3403, 0.1631, 0.5631], ["Ga", 0.5015, 0.5048, 0.5628], ["Ga", 0.6715, 0.8599, 0.5604], ["Ga", 0.5196, 0.001, 0.5603], ["Ga", 0.6702, 0.3357, 0.5604], ["Ga", 0.8323, 0.6717, 0.5516], ["Ga", 0.8157, 0.1532, 0.5593], ["N", 0.1704, 0.6617, 0.5457], ["N", 0.335, 0.9893, 0.5503], ["N", 0.1706, 0.1676, 0.5494], ["N", 0.3351, 0.5016, 0.5483], ["N", 0.4983, 0.83, 0.545], ["N", 0.5029, 0.338, 0.5485], ["N", 0.6664, 0.6779, 0.5486], ["N", 0.8403, 0.005, 0.5446], ["N", 0.6649, 0.1738, 0.5448], ["N", 0.834, 0.5044, 0.5458], ["N", 0.0032, 0.8384, 0.5476], ["N", 0.9899, 0.3278, 0.5479], ["Ga", 0.1691, 0.6675, 0.5072], ["Ga", 0.3344, 0.9986, 0.5097], ["Ga", 0.1675, 0.1668, 0.5097], ["Ga", 0.3333, 0.5001, 0.5091], ["Ga", 0.4993, 0.8328, 0.5072], ["Ga", 0.4995, 0.3335, 0.5092], ["Ga", 0.6629, 0.6682, 0.5079], ["Ga", 0.8347, 0.0003, 0.507], ["Ga", 0.6662, 0.1672, 0.507], ["Ga", 0.8324, 0.4981, 0.5064], ["Ga", 0.0037, 0.8377, 0.5078], ["Ga", 0.9988, 0.3307, 0.5082], ["N", 0.0, 0.5, 0.495], ["N", 0.1667, 0.8333, 0.495], ["N", 0.0, 0.0, 0.495], ["N", 0.1667, 0.3333, 0.495], ["N", 0.3333, 0.6667, 0.495], ["N", 0.3333, 0.1667, 0.495], ["N", 0.5, 0.5, 0.495], ["N", 0.6667, 0.8333, 0.495], ["N", 0.5, 0.0, 0.495], ["N", 0.6667, 0.3333, 0.495], ["N", 0.8333, 0.6667, 0.495], ["N", 0.8333, 0.1667, 0.495], ["Ga", 0.0, 0.5, 0.4559], ["Ga", 0.1667, 0.8333, 0.4559], ["Ga", 0.0, 0.0, 0.4559], ["Ga", 0.1667, 0.3333, 0.4559], ["Ga", 0.3333, 0.6667, 0.4559], ["Ga", 0.3333, 0.1667, 0.4559], ["Ga", 0.5, 0.5, 0.4559], ["Ga", 0.6667, 0.8333, 0.4559], ["Ga", 0.5, 0.0, 0.4559], ["Ga", 0.6667, 0.3333, 0.4559], ["Ga", 0.8333, 0.6667, 0.4559], ["Ga", 0.8333, 0.1667, 0.4559], ["N", 0.1667, 0.6667, 0.4432], ["N", 0.3333, 1.0, 0.4432], ["N", 0.1667, 0.1667, 0.4432], ["N", 0.3333, 0.5, 0.4432], ["N", 0.5, 0.8333, 0.4432], ["N", 0.5, 0.3333, 0.4432], ["N", 0.6667, 0.6667, 0.4432], ["N", 0.8333, 1.0, 0.4432], ["N", 0.6667, 0.1667, 0.4432], ["N", 0.8333, 0.5, 0.4432], ["N", 0.0, 0.8333, 0.4432], ["N", 1.0, 0.3333, 0.4432], ["Ga", 0.1667, 0.6667, 0.4042], ["Ga", 0.3333, 1.0, 0.4042], ["Ga", 0.1667, 0.1667, 0.4042], ["Ga", 0.3333, 0.5, 0.4042], ["Ga", 0.5, 0.8333, 0.4042], ["Ga", 0.5, 0.3333, 0.4042], ["Ga", 0.6667, 0.6667, 0.4042], ["Ga", 0.8333, 1.0, 0.4042], ["Ga", 0.6667, 0.1667, 0.4042], ["Ga", 0.8333, 0.5, 0.4042], ["Ga", 0.0, 0.8333, 0.4042], ["Ga", 1.0, 0.3333, 0.4042], ["N", 0.0, 0.5, 0.3914], ["N", 0.1667, 0.8333, 0.3914], ["N", 0.0, 0.0, 0.3914], ["N", 0.1667, 0.3333, 0.3914], ["N", 0.3333, 0.6667, 0.3914], ["N", 0.3333, 0.1667, 0.3914], ["N", 0.5, 0.5, 0.3914], ["N", 0.6667, 0.8333, 0.3914], ["N", 0.5, 0.0, 0.3914], ["N", 0.6667, 0.3333, 0.3914], ["N", 0.8333, 0.6667, 0.3914], ["N", 0.8333, 0.1667, 0.3914], ["Ga", 0.0, 0.5, 0.3524], ["Ga", 0.1667, 0.8333, 0.3524], ["Ga", 0.0, 0.0, 0.3524], ["Ga", 0.1667, 0.3333, 0.3524], ["Ga", 0.3333, 0.6667, 0.3524], ["Ga", 0.3333, 0.1667, 0.3524], ["Ga", 0.5, 0.5, 0.3524], ["Ga", 0.6667, 0.8333, 0.3524], ["Ga", 0.5, 0.0, 0.3524], ["Ga", 0.6667, 0.3333, 0.3524], ["Ga", 0.8333, 0.6667, 0.3524], ["Ga", 0.8333, 0.1667, 0.3524], ["N", 0.1667, 0.6667, 0.3396], ["N", 0.3333, 1.0, 0.3396], ["N", 0.1667, 0.1667, 0.3396], ["N", 0.3333, 0.5, 0.3396], ["N", 0.5, 0.8333, 0.3396], ["N", 0.5, 0.3333, 0.3396], ["N", 0.6667, 0.6667, 0.3396], ["N", 0.8333, 1.0, 0.3396], ["N", 0.6667, 0.1667, 0.3396], ["N", 0.8333, 0.5, 0.3396], ["N", 0.0, 0.8333, 0.3396], ["N", 1.0, 0.3333, 0.3396], ["H", 0.3333, 1.0, 0.3193], ["H", 0.1667, 0.1667, 0.3193], ["H", 0.3333, 0.5, 0.3193], ["H", 0.5, 0.8333, 0.3193], ["H", 0.6667, 0.6667, 0.3193], ["H", 0.6667, 0.1667, 0.3193], ["H", 0.8333, 0.5, 0.3193], ["H", 0.0, 0.8333, 0.3193], ["H", 1.0, 0.3333, 0.3193], ["Ga", 0.001, 0.4934, 0.9983], ["Ga", 0.181, 0.8404, 0.0003], ["Ga", 0.0025, 0.005, 0.9986], ["Ga", 0.1857, 0.3382, 0.9991], ["Ga", 0.3331, 0.6946, 0.9994], ["Ga", 0.3349, 0.191, 0.0017], ["Ga", 0.4853, 0.4883, 0.0002], ["Ga", 0.658, 0.8198, 0.9969], ["Ga", 0.4827, 0.9927, 0.0026], ["Ga", 0.6642, 0.3296, 0.0004], ["Ga", 0.8385, 0.6595, 0.9973], ["Ga", 0.8203, 0.1491, 0.9973], ["N", 0.1571, 0.6631, 0.0137], ["N", 0.3308, 0.0175, 0.0138], ["N", 0.1616, 0.1667, 0.0146], ["N", 0.3337, 0.5189, 0.0123], ["N", 0.5064, 0.8389, 0.0142], ["N", 0.5054, 0.3383, 0.0151], ["N", 0.6658, 0.6565, 0.0105], ["N", 0.8276, 0.9886, 0.0113], ["N", 0.6606, 0.1594, 0.012], ["N", 0.8363, 0.4947, 0.0119], ["N", 0.0047, 0.8344, 0.0102], ["N", 0.0002, 0.3228, 0.0091], ["Ga", 0.1652, 0.665, 0.052], ["Ga", 0.3327, 0.0027, 0.0525], ["Ga", 0.1654, 0.166, 0.0526], ["Ga", 0.3334, 0.5033, 0.0514], ["Ga", 0.5015, 0.8329, 0.0523], ["Ga", 0.501, 0.334, 0.0529], ["Ga", 0.6669, 0.6653, 0.0504], ["Ga", 0.8321, 0.998, 0.0505], ["Ga", 0.6664, 0.1658, 0.0513], ["Ga", 0.8345, 0.5002, 0.051], ["Ga", 0.0005, 0.8337, 0.0504], ["Ga", 0.0002, 0.3314, 0.0501], ["N", 0.0, 0.5, 0.0646], ["N", 0.1667, 0.8333, 0.0646], ["N", 0.0, 0.0, 0.0646], ["N", 0.1667, 0.3333, 0.0646], ["N", 0.3333, 0.6667, 0.0646], ["N", 0.3333, 0.1667, 0.0646], ["N", 0.5, 0.5, 0.0646], ["N", 0.6667, 0.8333, 0.0646], ["N", 0.5, 0.0, 0.0646], ["N", 0.6667, 0.3333, 0.0646], ["N", 0.8333, 0.6667, 0.0646], ["N", 0.8333, 0.1667, 0.0646], ["Ga", 0.0, 0.5, 0.1036], ["Ga", 0.1667, 0.8333, 0.1036], ["Ga", 0.0, 0.0, 0.1036], ["Ga", 0.1667, 0.3333, 0.1036], ["Ga", 0.3333, 0.6667, 0.1036], ["Ga", 0.3333, 0.1667, 0.1036], ["Ga", 0.5, 0.5, 0.1036], ["Ga", 0.6667, 0.8333, 0.1036], ["Ga", 0.5, 0.0, 0.1036], ["Ga", 0.6667, 0.3333, 0.1036], ["Ga", 0.8333, 0.6667, 0.1036], ["Ga", 0.8333, 0.1667, 0.1036], ["N", 0.1667, 0.6667, 0.1164], ["N", 0.3333, 1.0, 0.1164], ["N", 0.1667, 0.1667, 0.1164], ["N", 0.3333, 0.5, 0.1164], ["N", 0.5, 0.8333, 0.1164], ["N", 0.5, 0.3333, 0.1164], ["N", 0.6667, 0.6667, 0.1164], ["N", 0.8333, 1.0, 0.1164], ["N", 0.6667, 0.1667, 0.1164], ["N", 0.8333, 0.5, 0.1164], ["N", 0.0, 0.8333, 0.1164], ["N", 1.0, 0.3333, 0.1164], ["Ga", 0.1667, 0.6667, 0.1554], ["Ga", 0.3333, 1.0, 0.1554], ["Ga", 0.1667, 0.1667, 0.1554], ["Ga", 0.3333, 0.5, 0.1554], ["Ga", 0.5, 0.8333, 0.1554], ["Ga", 0.5, 0.3333, 0.1554], ["Ga", 0.6667, 0.6667, 0.1554], ["Ga", 0.8333, 1.0, 0.1554], ["Ga", 0.6667, 0.1667, 0.1554], ["Ga", 0.8333, 0.5, 0.1554], ["Ga", 0.0, 0.8333, 0.1554], ["Ga", 1.0, 0.3333, 0.1554], ["N", 0.0, 0.5, 0.1681], ["N", 0.1667, 0.8333, 0.1681], ["N", 0.0, 0.0, 0.1681], ["N", 0.1667, 0.3333, 0.1681], ["N", 0.3333, 0.6667, 0.1681], ["N", 0.3333, 0.1667, 0.1681], ["N", 0.5, 0.5, 0.1681], ["N", 0.6667, 0.8333, 0.1681], ["N", 0.5, 0.0, 0.1681], ["N", 0.6667, 0.3333, 0.1681], ["N", 0.8333, 0.6667, 0.1681], ["N", 0.8333, 0.1667, 0.1681], ["Ga", 0.0, 0.5, 0.2072], ["Ga", 0.1667, 0.8333, 0.2072], ["Ga", 0.0, 0.0, 0.2072], ["Ga", 0.1667, 0.3333, 0.2072], ["Ga", 0.3333, 0.6667, 0.2072], ["Ga", 0.3333, 0.1667, 0.2072], ["Ga", 0.5, 0.5, 0.2072], ["Ga", 0.6667, 0.8333, 0.2072], ["Ga", 0.5, 0.0, 0.2072], ["Ga", 0.6667, 0.3333, 0.2072], ["Ga", 0.8333, 0.6667, 0.2072], ["Ga", 0.8333, 0.1667, 0.2072], ["N", 0.1667, 0.6667, 0.2199], ["N", 0.3333, 1.0, 0.2199], ["N", 0.1667, 0.1667, 0.2199], ["N", 0.3333, 0.5, 0.2199], ["N", 0.5, 0.8333, 0.2199], ["N", 0.5, 0.3333, 0.2199], ["N", 0.6667, 0.6667, 0.2199], ["N", 0.8333, 1.0, 0.2199], ["N", 0.6667, 0.1667, 0.2199], ["N", 0.8333, 0.5, 0.2199], ["N", 0.0, 0.8333, 0.2199], ["N", 1.0, 0.3333, 0.2199], ["H", 0.3333, 1.0, 0.2403], ["H", 0.1667, 0.1667, 0.2403], ["H", 0.3333, 0.5, 0.2403], ["H", 0.5, 0.8333, 0.2403], ["H", 0.6667, 0.6667, 0.2403], ["H", 0.6667, 0.1667, 0.2403], ["H", 0.8333, 0.5, 0.2403], ["H", 0.0, 0.8333, 0.2403], ["H", 1.0, 0.3333, 0.2403], ["O", 0.8377, 0.9422, 0.7321], ["Pr", 0.1746, 0.52, 0.7527], ["Pr", 0.3118, 0.9234, 0.618], ["O", 0.0277, 0.492, 0.9609], ["Pr", 0.6144, 0.5904, 0.7578], ["O", 0.5781, 0.6048, 0.8069], ["Pr", 0.6185, 0.0331, 0.8168], ["O", 0.3389, 0.4047, 0.723], ["O", 0.0017, 0.8188, 0.6973], ["O", 0.1579, 0.2743, 0.9118], ["O", 0.0231, 0.037, 0.962], ["Pr", 0.7999, 0.8413, 0.6851], ["O", 0.0495, 0.5151, 0.8256], ["N", 0.9829, 0.3391, 0.651], ["Pr", 0.148, 0.7056, 0.9363], ["Pr", 0.9616, 0.9429, 0.7755], ["O", 0.341, 0.588, 0.6549], ["Pr", 0.4502, 0.5634, 0.9364], ["Pr", 0.238, 0.151, 0.9354], ["Pr", 0.1466, 0.5321, 0.6197], ["N", 0.3606, 0.154, 0.6008], ["O", 0.2192, 0.0421, 0.7764], ["La", 0.1746, 0.3609, 0.6752], ["O", 0.9327, 0.4154, 0.7708], ["O", 0.0321, 0.0984, 0.6807], ["O", 0.0433, 0.1843, 0.7628], ["La", 0.5584, 0.3543, 0.6238], ["N", 0.6673, 0.0055, 0.5863], ["N", 0.6133, 0.7752, 0.9597], ["La", 0.4023, 0.668, 0.7019], ["N", 0.1379, 0.3477, 0.599], ["La", 0.3482, 0.9373, 0.761], ["Pr", 0.6368, 0.912, 0.7506], ["La", 0.7125, 0.302, 0.7515], ["O", 0.3479, 0.9367, 0.6619], ["O", 0.7862, 0.1191, 0.9606], ["Pr", 0.8622, 0.3904, 0.6837], ["N", 0.6695, 0.9353, 0.6571], ["Pr", 0.5407, 0.716, 0.6285], ["Pr", 0.0117, 0.3047, 0.8046], ["O", 0.54, 0.362, 0.774], ["Pr", 0.473, 0.1418, 0.8792], ["O", 0.655, 0.6009, 0.9195], ["O", 0.6593, 0.2316, 0.8456], ["La", 0.8306, 0.1091, 0.6261], ["O", 0.3495, 0.563, 0.8555], ["O", 0.4642, 0.2598, 0.9147], ["Pr", 0.9765, 0.6466, 0.8023], ["La", 0.9598, 0.1734, 0.7203], ["La", 0.3986, 0.7796, 0.8756], ["O", 0.4446, 0.6852, 0.7588], ["N", 0.3561, 0.7063, 0.9201], ["Pr", 0.8969, 0.4179, 0.8621], ["N", 0.3621, 0.2298, 0.8467], ["N", 0.0992, 0.7288, 0.5975], ["O", 0.6404, 0.3209, 0.9648], ["Pr", 0.9773, 0.2872, 0.9384], ["O", 0.336, 0.2705, 0.66], ["O", 0.7296, 0.4685, 0.7188], ["Pr", 0.204, 0.016, 0.6822], ["O", 0.5658, 0.9931, 0.8973], ["O", 0.7312, 0.6883, 0.6467], ["N", 0.0996, 0.4734, 0.7085], ["O", 0.2776, 0.9161, 0.8675], ["Pr", 0.1784, 0.1709, 0.6196], ["O", 0.7956, 0.5572, 0.8368], ["Pr", 0.2186, 0.3257, 0.865], ["O", 0.6295, 0.2905, 0.665], ["N", 0.7652, 0.1974, 0.7136], ["O", 0.4624, 0.8827, 0.7189], ["Pr", 0.5026, 0.3637, 0.6968], ["La", 0.5682, 0.39, 0.8226], ["Pr", 0.5332, 0.9247, 0.9426], ["O", 0.8672, 0.6577, 0.9605], ["O", 0.6033, 0.6739, 0.7102], ["La", 0.8362, 0.8221, 0.9376], ["O", 0.6354, 0.889, 0.8497], ["La", 0.9314, 0.7851, 0.6181], ["O", 0.4017, 0.1446, 0.7137], ["Pr", 0.2497, 0.0039, 0.8241], ["O", 0.535, 0.5316, 0.5992], ["N", 0.333, 0.3417, 0.9726], ["Pr", 0.0372, 0.8232, 0.8797], ["Pr", 0.5607, 0.052, 0.6843], ["O", 0.7116, 0.3496, 0.596], ["O", 0.7526, 0.924, 0.7943], ["N", 0.2443, 0.4171, 0.7926], ["Pr", 0.804, 0.0637, 0.8795], ["O", 0.8779, 0.9042, 0.8906], ["N", 0.0026, 0.8626, 0.8222], ["Pr", 0.2918, 0.2756, 0.7638], ["O", 0.1505, 0.7159, 0.7592], ["O", 0.9864, 0.611, 0.8968], ["La", 0.7218, 0.4373, 0.9293], ["O", 0.3648, 0.7102, 0.5979], ["Pr", 0.7587, 0.7795, 0.8316], ["La", 0.9601, 0.6605, 0.7293], ["O", 0.1335, 0.9071, 0.9214], ["N", 0.3294, 0.8455, 0.9737], ["O", 0.1289, 0.947, 0.638], ["N", 0.8541, 0.6957, 0.7656], ["O", 0.8432, 0.2845, 0.9041], ["N", 0.9499, 0.9898, 0.6002], ["Pr", 0.3806, 0.6348, 0.8104], ["N", 0.9742, 0.237, 0.8507], ["O", 0.6064, 0.0832, 0.7708], ["N", 0.3845, 0.8935, 0.8068]]}, "definitions": "The barrier for holes is the channel's valence edge less the insulator's, and that for electrons is the insulator's conduction edge less the channel's. By our own rule, the glass's valence edge passes over one filled level for every 20 anions, which in oxides usually puts it 0.2 to 0.7 eV under the highest, and with nitrogen can put it further. Its conduction edge passes over up to as many empty levels that are spread over fewer than ten atoms.", "run_times": ["r²SCAN and HSE06 on the channel's crystal in our DFT code (4 atoms): 11 s on 16 vCPUs (Intel Xeon).", "melt, quench and vibrations of the glass with PET-MAD, 6 runs (92 atoms): 854 to 1,510 s each on 4 vCPUs (AMD EPYC, Intel Xeon).", "r²SCAN relaxation of the glass in our DFT code, 6 runs (92 atoms): 516 to 866 s each on 16 vCPUs (AMD EPYC, Intel Xeon).", "levels of the glass in our DFT code, once with HSE06 and twice with dielectric-dependent PBE0, 6 runs (92 atoms): 494 to 630 s each on 16 vCPUs (Intel Xeon).", "melt and quench of the insulator on the channel with PET-MAD, 10 runs (275 atoms): 688 to 1,567 s each on 16 vCPUs (AMD EPYC, Intel Xeon).", "r²SCAN relaxation of the stack in our DFT code, 10 runs (365 atoms): 787 to 1,278 s each on 16 vCPUs (AMD EPYC, Intel Xeon)."]}